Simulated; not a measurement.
{"formula": "BaCa2LaRu", "space_group": "P4/mmm", "property": "optical response and colour of a metal", "method": {"name": "r²SCAN", "program": "dft", "known_error": "In our tests on 21 metals, its reflectance near 633 nm missed the measured one by 4 percentage points in the median, but by 19 to 28 in copper, TiN and AuAl₂, and in an earlier test by 38 in VN."}, "notes": ["The spectrum is that of independent particles, without local fields or spin–orbit coupling. The free electrons' damping isn't calculated, but taken as 0.1 eV. The transitions between bands are smeared by 0.1 eV, and their lifetimes, which would smooth peaks and dips, are left out.", "A reflectance is a flat surface's at normal incidence, and the colour is that of its mirror reflection in daylight. They and ε are means over polarisations. The film is free-standing and has that mean ε, and the sunlight is AM1.5G. The sphere is far smaller than the wavelength, and a value for a range is a mean over photon energy.", "These are the figures of the magnetic order that is given, and can change much with that order. The plasma energy and colour can be far off if the moments are false. r²SCAN misplaces the f levels of La, so the transitions from or to them are unreliable.", "The lowest plasmon is taken as the first energy at which ε₁ rises through zero with an ε₂ under 2, or under 5 if that zero is sharp. The strongest peak of energy loss can lie far higher. Over 8 eV ε₁ often grazes zero, so the plasmon can be many eV wide, and another zero could have counted. Its energy hasn't been tested against measurement.", "The remaining notes are on the crystal's structure and ground state.", "r²SCAN can give a metal moments that are too large, or that the real one lacks, and can choose the wrong order."], "caution": "The crystal's structure or ground state is in some doubt; see the notes after the results.", "values": {"unscreened_plasma_energy_of_free_electrons_eV": 2.58, "least_unscreened_plasma_energy_over_polarisations_eV": 2.25, "polarisation_of_plasmon_and_onset": "along c", "lowest_plasmon_eV": 10.6, "interband_onset_eV": null, "reflectance_percent": {"450 nm": 52, "550 nm": 53, "633 nm": 53, "650 nm": 52}, "permittivity_at_633_nm": {"ε1": -2.9, "ε2": 15}, "interband_ε2": {"0.5 eV": 45, "0.75 eV": 34, "1 eV": 30, "1.25 eV": 21, "1.5 eV": 15, "2 eV": 14, "3 eV": 6.4, "5 eV": 3.0}, "plasmonic_quality_−ε1/ε2_at_633_nm": 0.19, "colour_CIELAB": {"L*": 78, "a*": 0, "b*": 2, "C*": 2}, "sunlight_absorbed_by_an_opaque_piece_percent": 45, "daylight_through_a_10_nm_film_percent": 34, "width_of_hyperbolic_range_eV": 0.0, "absorption_of_a_small_sphere_in_water_um2_per_um3": {"400 to 700 nm": 30, "700 to 1350 nm": 7.7}, "mean_interband_ε2_from_800_to_2500_nm": 28}, "structure": {"cell": {"a": 5.984, "c": 5.214}, "sites": [["Ba", "1a", 0, 0, 0], ["Ca", "2e", 0, 0.5, 0.5], ["La", "1c", 0.5, 0.5, 0], ["Ru", "1d", 0.5, 0.5, 0.5]], "relaxed_in": "r²SCAN", "starting_structure": "a calculated one from the Alexandria database"}, "ground_state": {"method": "r²SCAN", "program": "dft", "energy_above_hull_meV_per_atom": 72, "magnetic_order": "ferromagnetic", "kind_of_order_is_decided_in_this_method": false}, "notes_on_the_results": {"notes": ["The free electrons' plasma energy is 2.58 eV (2.3 across c and 3.1 along c). The plasmon is given for light polarised along c, where the crystal conducts best. With the transitions between bands, the lowest plasmon lies at 10.60 eV, where that polarisation's ε₁ rises through zero and ε₂, with the free electrons' part, is 0.29.", "Up to 8 eV, the mean ε₂ of the transitions between bands has a local peak of 3.5 at 6.5 eV. For light polarised along c, the ε₂ of the transitions between bands is already over 1 at 0.3 eV, the lowest energy that is looked at, so no onset is given. A clear window, in which it stays under 1 just above the plasmon, is looked for only where the plasmon lies under 5 eV.", "At 633 nm, depending on the polarisation, it reflects 52% across c and 56% along c, a contrast of 4 points.", "The absorption of a small sphere of it in water has no strong, clear peak between 0.5 and 5 eV, but rises to 98 μm² per μm³ by 5 eV. The sphere's plasmon needs ε₁ near −3.5 and a small ε₂.", "From 5.48 eV to 6.45 eV, ε₁ is negative for one polarisation and positive for another, and that is the widest of several such stretches. But to count as hyperbolic it has to be larger in size than ε₂ in both, and no such range is 0.05 eV wide. Within that stretch it comes nearest at 6.04 eV, where ε is 0.84 + 2.8i across c and −1.4 + 2.4i along c.", "The remaining notes are on the crystal's structure and ground state.", "The magnetic order is undecided, since the lowest states are too close to rank with confidence."]}, "run_times": {"this_property": ["r²SCAN single point with independent-particle optics (5 atoms, 640 k-points, 320-point k-mesh for the optics, 112 bands, k·p interpolation between the k-points, spin-polarised): 99 s on 4 vCPUs (AMD EPYC)."]}}